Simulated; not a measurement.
{"formula": "SrGeO3", "space_group": "Pm-3m", "property": "a first look at the mean thermal expansion and, from orthorhombic up, each axis's", "method": {"name": "quasi-harmonic phonons in a learned potential, starting from the crystal as relaxed in r²SCAN", "program": "the learned potential PET-OMAD", "settings": {"potential": "PET-OMAD"}, "in_general": "The potential, not DFT, relaxes the crystal, whose phonons are calculated with it pulled and pushed. Grüneisen's relation gives the expansion, at the volume of 0 K. A potential's phonons can change erratically with strain. Which axis expands most is often wrong. The potential gives the forces and stresses. Our own scripts relax the crystal and take its compliance and force constants by finite differences, phonopy interpolates those, and the scripts sum over the modes."}, "caution": "Some of these results are doubtful; see the notes after them.", "values": {"mean_linear_thermal_expansion_at_300_K_by_a_learned_potential_in_10⁻⁶/K": null, "mean_linear_thermal_expansion_from_300_to_1000_K_by_a_learned_potential_in_10⁻⁶/K": null, "mean_Grüneisen_parameter_at_300_K_by_a_learned_potential": null, "thermal_pressure_coefficient_at_300_K_by_a_learned_potential_in_MPa/K": null, "Reuss_bulk_modulus_at_300_K_by_a_learned_potential_in_GPa": null, "heat_capacity_at_constant_pressure_at_300_K_by_a_learned_potential_in_J/(K·mol_of_atoms)": null, "thermal_expansion_along_a_at_300_K_by_a_learned_potential_in_10⁻⁶/K": null, "thermal_expansion_along_b_at_300_K_by_a_learned_potential_in_10⁻⁶/K": null, "thermal_expansion_along_c_at_300_K_by_a_learned_potential_in_10⁻⁶/K": null}, "structure": {"cell": {"a": 3.803}, "sites": [["Sr", "1a", 0, 0, 0], ["Ge", "1b", 0.5, 0.5, 0.5], ["O", "3c", 0, 0.5, 0.5]], "relaxed_in": "r²SCAN", "starting_structure": "a measured one from the Crystallography Open Database"}, "notes_on_the_results": {"notes": ["Thermal expansion, quasi-harmonic to first order, in the learned potential PET-OMAD, which learned PBEsol: not settled, since on a structure that the potential relaxed and DFT didn't, the crystal's phonons, averaged over its pulls and pushes, have an imaginary mode of 44i cm⁻¹ at q = (0.47, 0.47, 0.47), which has 100% of its kinetic energy on O. It may be unstable, or turn so under a slight strain, but a potential can also invent such a mode. Here q is in the reciprocal axes of the conventional cell."]}, "run_times": {"this_calculation": ["The learned potential PET-OMAD, relaxation (5 atoms): 7 s on 4 vCPUs (Intel Xeon).", "The learned potential PET-OMAD, relaxation, and quasi-harmonic phonons in supercells (5-atom unit cell): 29 s on 4 vCPUs (Intel Xeon).", "Together these used 2.4 vCPU-minutes."]}}